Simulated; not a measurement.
{"formula": "Mg2NiIr", "space_group": "Fm-3m", "property": "relaxed structure and formation energy", "method": {"name": "r²SCAN", "program": "our DFT code", "known_error": "On alloys and other crystals with few anions or none in our tests, it missed measured formation enthalpies by 0.05 eV per atom and volumes by 1.5% on average. Its competing phases and elements may have used any of our builds. Put on one zero, their energies agreed within 0.13 meV per atom in nine of ten, but about one magnetic run in fifty ended in another state."}, "notes": ["A learned potential took the relaxation's first steps, and DFT finished it. No distortion of lower symmetry was looked for, except any that an order of spins or orbitals brings, so the crystal may be unstable against one.", "The values with spin–orbit coupling rest on a further run, with no atom moved. All the others leave it out. In our tests on six compounds, our DFT code and VASP differed by 0.01 eV per atom on average in the coupling's effect on the formation energy.", "The hull is built from a list of measured and predicted phases of these elements, in the same method. Most of those were relaxed by a learned potential and then loosely by DFT, which in a few left the potential's cell as it was.", "In our tests the cohesive energies of 22 transition metals missed by 0.4 eV per atom on average, and a compound carries its elements' errors in proportion.", "The states at the Fermi level are averaged over about 0.1 eV.", "The formation energy is relative to hcp Mg, ferromagnetic fcc Ni and fcc Ir.", "Our list of phases has no other structure of this formula, so none was compared.", "The relaxed crystal is itself among the listed phases, one from the Materials Project."], "values": {"formation_energy_eV_per_atom": -0.252, "energy_above_hull_meV_per_atom": 62, "cohesive_energy_eV_per_atom": 4.05, "band_gap_eV": 0.0, "states_at_fermi_level_per_eV_per_atom": 0.4, "unenhanced_sommerfeld_coefficient_mJ_per_K2_per_mol_of_atoms": 0.95, "density_g_per_cm3": 8.75, "volume_Å3_per_atom": 14.22, "magnetic_order": "none", "formation_energy_with_spin_orbit_eV_per_atom": -0.236, "band_gap_with_spin_orbit_eV": 0.0, "states_at_fermi_level_with_spin_orbit_per_eV_per_atom": 0.41, "dimensions_of_bonding": 3, "is_polar": false, "nearest_neighbours_Å": {"Mg–Ir": 2.64, "Mg–Ni": 2.64}, "neighbours": {"Mg": "4 Ir at 2.64 Å, 4 Ni at 2.64 Å and 6 Mg at 3.05 Å", "Ni": "8 Mg at 2.64 Å and 6 Ir at 3.05 Å", "Ir": "8 Mg at 2.64 Å and 6 Ni at 3.05 Å"}, "lowest_mixture_of_other_formulas": [{"formula": "Mg2Ni3Ir", "space_group": "P6_3/mmc", "share_of_atoms": 0.5, "formation_energy_eV_per_atom": -0.262, "structure_is_by_analogy": true}, {"formula": "Mg3Ir", "space_group": "P6_3cm", "share_of_atoms": 0.333, "formation_energy_eV_per_atom": -0.35, "structure_is_from": "the Materials Project"}, {"formula": "MgIr", "space_group": "Cmce", "share_of_atoms": 0.167, "formation_energy_eV_per_atom": -0.401, "structure_is_from": "the Materials Project"}], "energy_above_that_mixture_meV_per_atom": 62}, "structure": {"cell": {"a": 6.104}, "sites": [["Mg", "8c", 0.25, 0.25, 0.25], ["Ni", "4a", 0, 0, 0], ["Ir", "4b", 0.5, 0.5, 0.5]], "relaxed_in": "r²SCAN", "before_relaxation": {"source": "a calculated one from the Alexandria database", "space_group": "Fm-3m", "cell": {"a": 6.168}, "sites": [["Mg", "8c", 0.25, 0.25, 0.25], ["Ni", "4a", 0, 0, 0], ["Ir", "4b", 0.5, 0.5, 0.5]]}}, "notes_on_the_results": {"notes": ["Weak moments appear on a coarse mesh of k-points, but not on the finest."]}, "run_times": {"relaxation_and_ground_state": ["The learned potential PET-OMat, first guess at the structure, which DFT may not use (4 atoms): 8 s on 4 vCPUs (Intel Xeon).", "Our DFT code, r²SCAN single point, 6 runs: from 3 s (4 atoms, 8×8×8 k-mesh, spin-polarised, light settings) to 12 s (8 atoms, 256 k-points, spin-polarised, light settings) on 4 vCPUs (AMD EPYC), summing to 40 s.", "Our DFT code, r²SCAN relaxation, 2 runs (4 atoms, 4 steps): 7 s (9×9×9 k-mesh, spin-polarised) and 14 s (16×16×16 k-mesh) on 4 vCPUs.", "Our DFT code, r²SCAN relaxation, 2 runs (4 atoms, 16×16×16 k-mesh, spin-polarised, 4 steps): 9 to 12 s each on 16 vCPUs (AMD EPYC).", "Our DFT code, r²SCAN single point with band energies (4 atoms, 9×9×9 k-mesh, bands at 132 k-points): 6 s on 4 vCPUs (AMD EPYC).", "Our DFT code, r²SCAN single point with density of states (4 atoms, 13×13×13 k-mesh): 8 s on 4 vCPUs (AMD EPYC).", "Our DFT code, r²SCAN+SOC single point with density of states (4 atoms, 13×13×13 k-mesh): 8 s on 16 vCPUs (AMD EPYC).", "Together these used 13 vCPU-minutes."]}}